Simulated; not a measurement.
{"formula": "CsBa2Co2F11", "space_group": "I-4m2", "property": "magnetic ground state among collinear orders", "method": {"name": "r²SCAN+U (U = 2.3 eV on Co)", "program": "dft", "known_error": "On oxides and halides with a U in our tests, it told rightly whether a magnet has a net moment or is an antiferromagnet in 158 of 184, missed measured ordered moments by 0.3 μB on average, and gave an order to 10 of 11 that really have none. Its competing phases and elements may have used any of our builds. Put on one zero, their energies agreed within 0.13 meV per atom in nine of ten, but about one magnetic run in fifty ended in another state."}, "notes": ["The moments are spins alone, and a site's is that within a sphere whose radius is about 0.4 of its atom's shortest bond.", "A label such as F2 counts that element's sites, in the structure's order.", "In our tests on five chlorides and bromides, the gap in r²SCAN with a U was up to 1.5 eV too narrow. We have tested no fluoride, whose gap may be several eV too narrow.", "With a U, an order of the d orbitals can distort a crystal far more than it really does."], "caution": "Some of these results are doubtful; see the notes after them.", "structure": {"cell": {"a": 5.939, "c": 15.53}, "sites": [["Cs", "2a", 0, 0, 0], ["Ba", "2c", 0, 0.5, 0.25], ["Ba", "2d", 0, 0.5, 0.75], ["Co", "4e", 0, 0, 0.3762], ["F", "2b", 0, 0, 0.5], ["F", "4e", 0, 0, 0.2498], ["F", "16j", 0.2232, 0.2278, 0.3665]], "relaxed_in": "r²SCAN+U (U = 2.3 eV on Co)", "starting_structure": "a calculated one, made by putting other elements into a structure from the Materials Project or the Crystallography Open Database and relaxing it with the learned potential PET-OMat"}, "values": {"magnetic_order": "antiferromagnetic", "kind_of_order_is_decided_in_this_method": true, "net_moment_μB_per_formula_unit": 0.0, "site_moments_μB": {"Co": [3.13, -3.13], "F2": [0.09, -0.09], "F3": [0.12, -0.12]}, "list_of_orders": [{"order": "the ground state's order (spins opposed in all of the Co–Co pairs at 3.85 Å and all at 5.74 Å)", "energy_meV_per_magnetic_atom": -30}, {"order": "spins opposed in all of the Co–Co pairs at 3.85 Å and half at 5.74 Å", "energy_meV_per_magnetic_atom": -29}, {"order": "spins opposed in all of the Co–Co pairs at 3.85 Å and none at 5.74 Å", "energy_meV_per_magnetic_atom": -28}, {"order": "spins opposed in none of the Co–Co pairs at 3.85 Å and all at 5.74 Å", "energy_meV_per_magnetic_atom": -1.7}, {"order": "parallel spins", "energy_meV_per_magnetic_atom": 0}]}, "ground_state": {"method": "r²SCAN+U", "program": "dft", "energy_above_hull_meV_per_atom": 0}, "notes_on_the_results": {"notes": ["By their coarse meshes of k-points, the list's energies can be several meV off.", "The crystal's structure is within 0.1 Å of space group I4/mmm.", "The crystal's relaxation began in space group I4/mmm with 16 atoms in the primitive cell, and didn't keep that symmetry.", "Spins are opposed in all of the Co–Co pairs at 3.85 Å. The spins form alternating (001) layers, 3.9 Å apart. The pairs that F bridges at over 140° are Co–F–Co at 3.85 Å (180°), all opposed.", "This is the lowest state found from 12 collinear starts. The list's distances and energies, per Co, are from rougher runs with fewer k-points, on one structure close to the final one. With the two compared states relaxed and with the full k-points, this state lies 29 meV per Co below parallel spins. The list leaves out further states, from −1.1 up.", "The electrons with a U may settle in several states, and this is the lowest that a search found in this cell. The orbitals with a U have less symmetry than the starting structure, and the atoms were free to follow."]}}